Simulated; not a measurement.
{"formula": "Sc2MgCrC", "space_group": "P4/mmm", "property": "orbital make-up of the electronic states", "method": {"name": "r²SCAN, with Löwdin's projections of the states", "program": "our DFT code", "known_error": "In our tests on 61 crystals, our DFT code and VASP agreed within 0.05 eV on a centre and 1 point on a share nine times in ten, but another choice of orbitals often changes a share by 10 to 60% of itself, and typically moves a centre by 0.1 eV, or by 0.3 for an early metal's d and 0.7 for a metal's p."}, "notes": ["Our DFT code projects the states on free atoms' orbitals, made orthogonal by Löwdin's method, and our own script averages over energy, so counts and shares are approximate.", "A shell's centre is the mean energy of the middle 80% of its filled states, over all its element's atoms, and its marks are the means around their 10% and 90% points. Its count includes its share of the bonds, so a formally empty shell has one too.", "Energies are from the Fermi level, and states are counted down to −17 eV. A shell may have gaps between its marks, so its centre is a mean and needn't be a level. Weight in a distant band can pull a mark far out, and the centre too.", "Densities of states are of both spins, and are converged to about 5%, except beside narrow peaks and in dips. Those at the Fermi level are averaged over about 0.1 eV, so beside a steep edge they take in its tail.", "The rest of the states lies in shells that aren't named, such as most elements' outer s, or in no orbital, as between the atoms. Most metals' empty p shells aren't projected on, so their neighbours' counts and shares take in part of that weight.", "The d shell of Sc is wide enough to take in part of the neighbours' states, so its weight in the filled states and at the Fermi level can be too high.", "The remaining notes are on the crystal's structure and ground state.", "r²SCAN puts the magnetic metals Cr, Fe and Co too low in energy beside many of their compounds, so one that has been made can seem unstable, most of all where that element is among its competing phases.", "r²SCAN can give a metal moments that are too large, or that the real one lacks, and can choose the wrong order."], "structure": {"cell": {"a": 4.674, "c": 3.931}, "sites": [["Sc", "2e", 0, 0.5, 0.5], ["Mg", "1a", 0, 0, 0], ["Cr", "1c", 0.5, 0.5, 0], ["C", "1d", 0.5, 0.5, 0.5]], "relaxed_in": "r²SCAN", "starting_structure": "a calculated one from the Alexandria database"}, "values": {"filled_shells": {"Sc 3d": {"electrons_per_atom": 1.9, "centre_eV": -1.76, "lower_mark_eV": -5.0, "upper_mark_eV": -0.5}, "Cr 3d": {"electrons_per_atom": 5.0, "centre_eV": -2.34, "lower_mark_eV": -4.5, "upper_mark_eV": -1.0}, "C 2p": {"electrons_per_atom": 3.5, "centre_eV": -3.43, "lower_mark_eV": -4.9, "upper_mark_eV": -1.8}}, "states_at_the_fermi_level_per_eV_per_atom": 0.3, "mean_states_per_eV_per_atom_in_ranges_from_the_fermi_level": {"−1.5 to 0 eV": 0.57, "−0.3 to 0 eV": 0.23, "0 to 0.3 eV": 0.53, "0 to 1.5 eV": 0.84}, "shares_at_the_fermi_level_percent": {"Sc 3d": 61, "Cr 3d": 22, "C 2p": 2, "the rest": 15}, "states_at_the_fermi_level_per_eV_per_atom_of_its_element": {"Sc 3d": 0.46, "Cr 3d": 0.33, "C 2p": 0.037}}, "ground_state": {"method": "r²SCAN", "program": "our DFT code", "energy_above_hull_meV_per_atom": 91, "magnetic_order": "ferromagnetic"}, "notes_on_the_results": {"notes": ["Within 1.5 eV of the Fermi level the density of states, per eV and atom and averaged over about 0.1 eV, is highest (1.35) at the upper end of that range. Within 1.5 eV of the Fermi level it is lowest (0.21) at −0.25 eV."]}, "run_times": {"this_property": ["Our DFT code, r²SCAN single point with density of states (5 atoms, 576 k-points, 3,332-point k-mesh for the density of states, spin-polarised): 12 s on 16 vCPUs (AMD EPYC)."]}}